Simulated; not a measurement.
{"formula": "Mg2CuAg5", "space_group": "Pbam", "property": "Bader charges", "method": {"name": "r²SCAN, with Bader's analysis of the density", "program": "our DFT code", "known_error": "In our tests on over 100 crystals, our DFT code's and VASP's mean charges of an element differed by 0.01 e in the median, and by about 0.3 e at most, in perchlorates, where our DFT code's match a calculation with all the electrons."}, "notes": ["A Bader charge is not an oxidation state: in a salt it's usually smaller, and in an alloy it also counts how the atoms share the space.", "Our own script averages the atoms' charges, and gives any maximum of the density on a bond between two like atoms of a non-metal or metalloid to those atoms.", "Electrons between the atoms, as in an electride, count as an atom's unless the density has a maximum there."], "values": {"mean_charges_e": {"Mg": 1.57, "Cu": -0.29, "Ag": -0.57}, "mean_basin_volumes_Å3": {"Mg": 6.0, "Cu": 16.4, "Ag": 21.1}}, "structure": {"cell": {"a": 5.736, "b": 11.454, "c": 4.071}, "sites": [["Mg", "4g", 0.2443, 0.3755, 0], ["Cu", "2b", 0, 0, 0.5], ["Ag", "2d", 0, 0.5, 0.5], ["Ag", "4g", 0.2353, 0.119, 0], ["Ag", "4h", 0.0111, 0.7546, 0.5]], "relaxed_in": "r²SCAN", "starting_structure": "a calculated one from the Alexandria database"}, "ground_state": {"method": "r²SCAN", "program": "our DFT code", "energy_above_hull_meV_per_atom": 41, "magnetic_order": "none"}, "run_times": {"this_property": ["Our DFT code, r²SCAN single point with Bader charges (16 atoms, 324 k-points): 20 s on 16 vCPUs (Intel Xeon)."]}}